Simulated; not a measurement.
{"series": "Ions by the loss of H from MH2Cl3, in the gas", "what_changes": "the central atom, M", "about": "These values are gathered from the members' own records, and the series may have further members that aren't given here. A pair of members is compared in the methods that have both. The methods disagree on it if two put it in opposite orders, each by more than any stated margin, and it's otherwise too close to tell if one is within that margin. Signs are counted likewise. A percentage is null where the mean size is within the margin. Agreement between methods doesn't show that they're right.", "quantities": [{"quantity": "the threshold at 0 K of dissociative attachment, with the electron on what is lost, in eV", "methods_and_checks": ["A threshold is the least energy that an electron has to bring for the parts at rest, with no barrier or resonance calculated, and a negative one means that the step gives out energy. Single points in PySCF, in a triple-zeta basis with diffuse functions (quadruple zeta for CCSD(T)), on ωB97X-D3(BJ) structures, with a shared spin–orbit shift and, unless the value is vertical, zero-point energy. A member may never have been made. Each ion has the lowest form that any start reached. Other isomers weren't searched for, and may lie lower. Thresholds of attachment aren't checked against measurements."], "members": [{"member": "e⁻ + TaH2Cl3 → TaHCl3 + H⁻", "ωB97M-V": 1.72, "PBE0-D3(BJ)": 1.91, "r²SCAN-D4": 1.93, "B2GP-PLYP-D3(BJ)": 2.03, "CCSD(T)": 1.85}, {"member": "e⁻ + MoH2Cl3 → MoHCl3 + H⁻", "ωB97M-V": 1.11, "PBE0-D3(BJ)": 1.24, "r²SCAN-D4": 1.21, "B2GP-PLYP-D3(BJ)": 1.35, "CCSD(T)": 1.2}, {"member": "e⁻ + WH2Cl3 → WHCl3 + H⁻", "note": "WH2Cl3 keeps 1 imaginary mode, of up to 92i cm⁻¹, which pushing the atoms that way didn't remove.", "ωB97M-V": 1.36, "PBE0-D3(BJ)": 1.55, "r²SCAN-D4": 1.54, "B2GP-PLYP-D3(BJ)": 1.65, "CCSD(T)": 1.48}], "agreement": {"margin": 0.05, "all methods": {"on_each_member's_sign": {"agree": 3, "disagree": 0}, "on_each_pair's_order": {"agree": 3, "disagree": 0}}, "PBE0-D3(BJ) against ωB97M-V": {"on_each_member's_sign": {"agree": 3, "disagree": 0}, "on_each_pair's_order": {"agree": 3, "disagree": 0}, "mean_difference": 0.17, "mean_absolute_difference_as_percent_of_the_mean_size": 12.2, "mean_absolute_difference_in_changes_between_members_as_percent_of_their_mean_size": 9.8}, "r²SCAN-D4 against ωB97M-V": {"on_each_member's_sign": {"agree": 3, "disagree": 0}, "on_each_pair's_order": {"agree": 3, "disagree": 0}, "mean_difference": 0.163, "mean_absolute_difference_as_percent_of_the_mean_size": 11.7, "mean_absolute_difference_in_changes_between_members_as_percent_of_their_mean_size": 18.0}, "B2GP-PLYP-D3(BJ) against ωB97M-V": {"on_each_member's_sign": {"agree": 3, "disagree": 0}, "on_each_pair's_order": {"agree": 3, "disagree": 0}, "mean_difference": 0.28, "mean_absolute_difference_as_percent_of_the_mean_size": 20.0, "mean_absolute_difference_in_changes_between_members_as_percent_of_their_mean_size": 11.5}, "CCSD(T) against ωB97M-V": {"on_each_member's_sign": {"agree": 3, "disagree": 0}, "on_each_pair's_order": {"agree": 3, "disagree": 0}, "mean_difference": 0.113, "mean_absolute_difference_as_percent_of_the_mean_size": 8.1, "mean_absolute_difference_in_changes_between_members_as_percent_of_their_mean_size": 6.6}}}, {"quantity": "the threshold at 0 K of dissociative ionisation, in eV", "methods_and_checks": ["A threshold is the least energy that an electron has to bring for the parts at rest, with no barrier or resonance calculated, and a negative one means that the step gives out energy. Single points in PySCF, in a triple-zeta basis with diffuse functions (quadruple zeta for CCSD(T)), on ωB97X-D3(BJ) structures, with a shared spin–orbit shift and, unless the value is vertical, zero-point energy. A member may never have been made. Each ion has the lowest form that any start reached. Other isomers weren't searched for, and may lie lower. The check that follows covers only the members that are marked as within it. On 16 measured thresholds of dissociative ionisation (of halomethanes, three hydrides and three carbonyls), ωB97M-V is off by a mean of 0.25 eV (2.1%), which passes the limit of 3% that was set beforehand, as do its trends."], "members": [{"member": "e⁻ + TaH2Cl3 → TaHCl3⁺ + H + 2 e⁻", "ωB97M-V": 9.92, "PBE0-D3(BJ)": 9.84, "r²SCAN-D4": 9.87, "B2GP-PLYP-D3(BJ)": 9.79, "CCSD(T)": 9.91}, {"member": "e⁻ + MoH2Cl3 → MoHCl3⁺ + H + 2 e⁻", "ωB97M-V": 10.9, "PBE0-D3(BJ)": 10.73, "r²SCAN-D4": 10.64, "B2GP-PLYP-D3(BJ)": 10.61, "CCSD(T)": 10.8}, {"member": "e⁻ + WH2Cl3 → WHCl3⁺ + H + 2 e⁻", "note": "WH2Cl3 keeps 1 imaginary mode, of up to 92i cm⁻¹, which pushing the atoms that way didn't remove.", "ωB97M-V": 10.45, "PBE0-D3(BJ)": 10.34, "r²SCAN-D4": 10.31, "B2GP-PLYP-D3(BJ)": 10.27, "CCSD(T)": 10.43}], "agreement": {"margin": 0.05, "all methods": {"on_each_member's_sign": {"agree": 3, "disagree": 0}, "on_each_pair's_order": {"agree": 3, "disagree": 0}}, "PBE0-D3(BJ) against ωB97M-V": {"on_each_member's_sign": {"agree": 3, "disagree": 0}, "on_each_pair's_order": {"agree": 3, "disagree": 0}, "mean_difference": -0.12, "mean_absolute_difference_as_percent_of_the_mean_size": 1.2, "mean_absolute_difference_in_changes_between_members_as_percent_of_their_mean_size": 9.2}, "r²SCAN-D4 against ωB97M-V": {"on_each_member's_sign": {"agree": 3, "disagree": 0}, "on_each_pair's_order": {"agree": 3, "disagree": 0}, "mean_difference": -0.15, "mean_absolute_difference_as_percent_of_the_mean_size": 1.4, "mean_absolute_difference_in_changes_between_members_as_percent_of_their_mean_size": 21.4}, "B2GP-PLYP-D3(BJ) against ωB97M-V": {"on_each_member's_sign": {"agree": 3, "disagree": 0}, "on_each_pair's_order": {"agree": 3, "disagree": 0}, "mean_difference": -0.2, "mean_absolute_difference_as_percent_of_the_mean_size": 1.9, "mean_absolute_difference_in_changes_between_members_as_percent_of_their_mean_size": 16.3}, "CCSD(T) against ωB97M-V": {"on_each_member's_sign": {"agree": 3, "disagree": 0}, "on_each_pair's_order": {"agree": 3, "disagree": 0}, "mean_difference": -0.0433, "mean_absolute_difference_as_percent_of_the_mean_size": 0.4, "mean_absolute_difference_in_changes_between_members_as_percent_of_their_mean_size": 9.2}}}, {"quantity": "the threshold at 0 K of dissociative attachment, with the electron on what remains, in eV", "methods_and_checks": ["A threshold is the least energy that an electron has to bring for the parts at rest, with no barrier or resonance calculated, and a negative one means that the step gives out energy. Single points in PySCF, in a triple-zeta basis with diffuse functions (quadruple zeta for CCSD(T)), on ωB97X-D3(BJ) structures, with a shared spin–orbit shift and, unless the value is vertical, zero-point energy. A member may never have been made. Each ion has the lowest form that any start reached. Other isomers weren't searched for, and may lie lower. Thresholds of attachment aren't checked against measurements."], "members": [{"member": "e⁻ + TaH2Cl3 → TaHCl3⁻ + H", "ωB97M-V": 0.76, "PBE0-D3(BJ)": 0.86, "r²SCAN-D4": 1.03, "B2GP-PLYP-D3(BJ)": 0.97, "CCSD(T)": 0.93}, {"member": "e⁻ + MoH2Cl3 → MoHCl3⁻ + H", "ωB97M-V": -0.7, "PBE0-D3(BJ)": -0.58, "r²SCAN-D4": -0.39, "B2GP-PLYP-D3(BJ)": -0.51, "CCSD(T)": -0.56}, {"member": "e⁻ + WH2Cl3 → WHCl3⁻ + H", "note": "WH2Cl3 keeps 1 imaginary mode, of up to 92i cm⁻¹, which pushing the atoms that way didn't remove.", "ωB97M-V": 0.19, "PBE0-D3(BJ)": 0.31, "r²SCAN-D4": 0.49, "B2GP-PLYP-D3(BJ)": 0.38, "CCSD(T)": 0.3}], "agreement": {"margin": 0.05, "all methods": {"on_each_member's_sign": {"agree": 3, "disagree": 0}, "on_each_pair's_order": {"agree": 3, "disagree": 0}}, "PBE0-D3(BJ) against ωB97M-V": {"on_each_member's_sign": {"agree": 3, "disagree": 0}, "on_each_pair's_order": {"agree": 3, "disagree": 0}, "mean_difference": 0.113, "mean_absolute_difference_as_percent_of_the_mean_size": 20.6, "mean_absolute_difference_in_changes_between_members_as_percent_of_their_mean_size": 1.4}, "r²SCAN-D4 against ωB97M-V": {"on_each_member's_sign": {"agree": 3, "disagree": 0}, "on_each_pair's_order": {"agree": 3, "disagree": 0}, "mean_difference": 0.293, "mean_absolute_difference_as_percent_of_the_mean_size": 53.3, "mean_absolute_difference_in_changes_between_members_as_percent_of_their_mean_size": 2.7}, "B2GP-PLYP-D3(BJ) against ωB97M-V": {"on_each_member's_sign": {"agree": 3, "disagree": 0}, "on_each_pair's_order": {"agree": 3, "disagree": 0}, "mean_difference": 0.197, "mean_absolute_difference_as_percent_of_the_mean_size": 35.8, "mean_absolute_difference_in_changes_between_members_as_percent_of_their_mean_size": 1.4}, "CCSD(T) against ωB97M-V": {"on_each_member's_sign": {"agree": 3, "disagree": 0}, "on_each_pair's_order": {"agree": 3, "disagree": 0}, "mean_difference": 0.14, "mean_absolute_difference_as_percent_of_the_mean_size": 25.5, "mean_absolute_difference_in_changes_between_members_as_percent_of_their_mean_size": 4.1}}}]}